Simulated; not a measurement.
{"formula": "SrAg2Se2", "space_group": "P-3m1", "property": "Seebeck coefficient against doping and temperature", "of": {"carriers": "holes"}, "method": {"name": "Boltzmann equation at a constant relaxation time, on HSE06's bands with spin–orbit coupling, as our own script fitted them to its levels and r²SCAN's", "program": "The DFT code and BoltzTraP2 26.3.1", "known_error": "In our tests on 16 doped crystals with gaps under 1 eV in r²SCAN, it missed 66 measured coefficients by 20 μV/K in the median, and nine in ten by under 70."}, "notes": ["BoltzTraP2 interpolated the bands from 83 k-points that symmetry leaves distinct, and misses further points near the edges by about 2 meV.", "Each mass is that of one parabolic band with as many holes and the same conductivity or Seebeck coefficient.", "The values without an axis are for grains of all orientations side by side.", "While one sign of carrier conducts, the coefficient depends on how the relaxation time changes with energy, and not on its length. The second set of values has scattering in proportion to the density of states, which in doped crystals missed measurements by more, nearly always falling short, and sometimes had the wrong sign.", "Doping only moves the Fermi level in the static crystal's bands, which is crude at 10²¹ per cm³. Phonon drag and polarons are left out, and whether the crystal can be so doped or so heated isn't calculated.", "The remaining notes are on the crystal's structure and ground state.", "r²SCAN+rVV10 puts Cu's and Ag's filled d levels too high, so such a compound's gap is typically 0.6 to 1.1 eV too narrow, and can close."], "caution": "Some of these results are doubtful; see the notes after them.", "structure": {"cell": {"a": 4.41, "c": 7.231}, "sites": [["Ag", "2d", "1/3", "2/3", 0.3822], ["Sr", "1a", 0, 0, 0], ["Se", "2d", "1/3", "2/3", 0.76]], "relaxed_in": "r²SCAN+rVV10", "starting_structure": "a calculated one, made by putting other elements into a structure from the Materials Project or the Crystallography Open Database and relaxing it with the learned potential PET-OMat"}, "values": {"net_doping_per_cm3": [1e+18, 1e+19, 1e+20, 1e+21], "seebeck_coefficient_microvolt_per_K": {"300 K": [442, 265, 153, 50], "600 K": [614, 419, 241, 98], "900 K": [691, 493, 302, 139]}, "seebeck_coefficient_with_scattering_by_density_of_states_microvolt_per_K": {"300 K": [315, 133, 57, 20], "600 K": [470, 278, 131, 46], "900 K": [562, 369, 194, 72]}, "seebeck_coefficient_by_axis_microvolt_per_K": {"a": {"300 K": [418, 239, 139, 53], "600 K": [598, 404, 235, 104], "900 K": [688, 491, 303, 146]}, "c": {"300 K": [514, 328, 173, 45], "600 K": [638, 441, 250, 90], "900 K": [694, 496, 301, 128]}}, "conductivity_over_relaxation_time_1e18_per_ohm_m_s": {"300 K": [0.039, 0.36, 2.8, 28], "600 K": [0.03, 0.3, 2.9, 28], "900 K": [0.029, 0.29, 2.8, 27]}, "conductivity_over_relaxation_time_by_axis_1e18_per_ohm_m_s": {"a": {"300 K": [0.043, 0.38, 2.5, 24], "600 K": [0.028, 0.28, 2.5, 24], "900 K": [0.025, 0.25, 2.5, 24]}, "c": {"300 K": [0.03, 0.31, 3.4, 36], "600 K": [0.035, 0.35, 3.6, 35], "900 K": [0.035, 0.35, 3.5, 33]}}, "undoped_seebeck_coefficient_microvolt_per_K": {"900 K": -546}, "undoped_seebeck_coefficient_with_scattering_by_density_of_states_microvolt_per_K": {"900 K": -786}, "undoped_seebeck_coefficient_by_axis_microvolt_per_K": {"a": {"900 K": -570}, "c": {"900 K": -501}}, "undoped_conductivity_over_relaxation_time_1e18_per_ohm_m_s": {"900 K": 0.0008}, "undoped_conductivity_over_relaxation_time_by_axis_1e18_per_ohm_m_s": {"a": {"900 K": 0.00077}, "c": {"900 K": 0.00086}}, "undoped_carriers_of_each_sign_per_cm3": {"900 K": 4500000000000000.0}, "fermi_level_below_the_valence_band_top_eV": {"300 K": [-0.06, 0.0, 0.09, 0.28], "600 K": [-0.21, -0.09, 0.05, 0.27], "900 K": [-0.38, -0.2, -0.01, 0.24]}, "conductivity_mass_in_electron_masses": {"300 K": [0.72, 0.79, 1.0, 1.0], "600 K": [0.93, 0.94, 0.98, 1.0], "900 K": [0.99, 0.99, 1.0, 1.0]}, "seebeck_mass_in_electron_masses": {"300 K": [0.67, 0.77, 1.3, 1.7], "600 K": [1.3, 1.3, 1.5, 1.8], "900 K": [1.5, 1.5, 1.6, 1.8]}, "highest_power_factor_over_relaxation_time_1e10_W_per_m_K2_s": {"300 K": 8.1, "600 K": 27, "900 K": 52}, "doping_at_that_power_factor_per_cm3": {"300 K": 3e+20, "600 K": 1e+21, "900 K": 1e+21}, "seebeck_coefficient_at_that_power_factor_microvolt_per_K": {"300 K": 106, "600 K": 98, "900 K": 139}, "with_a_coefficient_of_at_least_100_microvolt_per_K": {"highest_power_factor_over_relaxation_time_1e10_W_per_m_K2_s": {"600 K": 27}, "doping_at_that_power_factor_per_cm3": {"600 K": 1e+21}, "seebeck_coefficient_at_that_power_factor_microvolt_per_K": {"600 K": 100}}, "gap_of_these_bands_eV": 1.39}, "ground_state": {"method": "r²SCAN+rVV10", "program": "dft", "energy_above_hull_meV_per_atom": 12, "magnetic_order": "none"}, "notes_on_the_results": {"notes": ["The bands are r²SCAN's, corrected by a fit to HSE06's own levels at 43 k-points. Near the edges the fit misses a point that is left out of it by about 3 meV, on average.", "The bands have a gap of 1.39 eV, against a gap of 0.93 eV in r²SCAN with spin–orbit coupling.", "Within 0.3 eV of their top, the valence bands have maxima at Γ (one valley) and at Γ (one valley, 0.10 eV lower).", "The undoped values hang on the gap, and the coefficient above all on the assumption that electrons and holes have the same relaxation time. At 900 K they hold only for a perfect crystal, since a real one's defects can outnumber so few carriers. At 300 and 600 K the gap is too wide for the sums to give them.", "The highest power factor is sought among the dopings of 10¹⁷ to 10²¹ per cm³ that give the coefficient the carriers' own sign, and leave the Fermi level within 0.5 eV of the gap. At 600 and 900 K it is still rising at one of those limits. At 600 K its coefficient is under 100 μV/K in size, so the carriers' own conduction of heat would leave a poor thermoelectric."]}, "run_times": {"this_property": ["r²SCAN single point, 2 runs (5 atoms): 5 s (100 k-points) and 8 s (375 k-points) on 4 vCPUs (AMD EPYC).", "r²SCAN single point with band energies, 2 runs (5 atoms, 100 k-points): 6 s (bands at 3 k-points) and 12 s (bands at 68 k-points) on 4 vCPUs (AMD EPYC).", "r²SCAN+SOC single point with band energies, 4 runs (5 atoms, 100 k-points): from 5 s (bands at 3 k-points) to 13 s (bands at 44 k-points) on 4 vCPUs (AMD EPYC), summing to 32 s.", "r²SCAN+SOC single point with band energies (5 atoms, 100 k-points, bands at 60 k-points): 9 s on 16 vCPUs (AMD EPYC).", "Gaussian-process model of a hybrid's correction to the bands, 3 runs: 1 s each on 4 vCPUs (Intel Xeon), summing to 3 s.", "HSE06+SOC single point with band energies, 2 runs (5 atoms, 48 k-points, light settings): 50 s (bands at 15 k-points) and 67 s (bands at 19 k-points) on 16 vCPUs (AMD EPYC).", "BoltzTraP2, band interpolation and Boltzmann transport (5 atoms, 6 bands, 83 irreducible k-points): 5 s on 4 vCPUs (Intel Xeon).", "BoltzTraP2, band interpolation and search for valleys (5 atoms, 6 bands, 83 irreducible k-points): 3 s on 4 vCPUs (Intel Xeon).", "Together these used 39 vCPU-minutes."]}}